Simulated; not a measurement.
{"formula": "Ag2SiSe3", "space_group": "P2_1/c", "property": "Seebeck coefficient against doping and temperature", "of": {"carriers": "holes"}, "method": {"name": "Boltzmann equation at a constant relaxation time, on r²SCAN's bands with spin–orbit coupling", "program": "The DFT code and BoltzTraP2 26.3.1", "known_error": "In our only tests with gaps over 1 eV in r²SCAN, on three oxides and TiCoSb, whose gaps reach 2.2 eV, it fell short of all 14 measured coefficients, typically by a third. Our checks add no k-points between the lines that a note describes, so a value can occasionally be off by several times what they show, above all where many bands cross near an edge, as in a supercell."}, "notes": ["Each mass is that of one parabolic band with as many holes and the same conductivity or Seebeck coefficient.", "The values without an axis are for grains of all orientations side by side. In so low a symmetry the axes are the conductivity's principal ones, which are found anew at each doping and temperature.", "While one sign of carrier conducts, the coefficient depends on how the relaxation time changes with energy, and not on its length. The second set of values has scattering in proportion to the density of states, which in doped crystals missed measurements by more, nearly always falling short, and sometimes had the wrong sign.", "The highest power factor is sought among the dopings of 10¹⁷ to 10²¹ per cm³ that give the coefficient the carriers' own sign, and leave the Fermi level within 0.5 eV of the gap.", "Doping only moves the Fermi level in the static crystal's bands, which is crude at 10²¹ per cm³. Phonon drag and polarons are left out, and whether the crystal can be so doped or so heated isn't calculated.", "The remaining notes are on the crystal's structure and ground state.", "r²SCAN puts Cu's and Ag's filled d levels too high, so such a compound's gap is typically 0.6 to 1.1 eV too narrow, and can close."], "caution": "Some of these results are doubtful; see the notes after them.", "structure": {"cell": {"a": 6.865, "b": 6.967, "c": 13.838, "beta": 117.86}, "sites": [["Ag", "4e", 0.013, 0.1344, 0.3654], ["Ag", "4e", 0.266, 0.5412, 0.7605], ["Si", "4e", 0.341, 0.6551, 0.4993], ["Se", "4e", 0.0387, 0.7473, 0.8476], ["Se", "4e", 0.3448, 0.1772, 0.0239], ["Se", "4e", 0.3874, 0.6964, 0.1523]], "relaxed_in": "r²SCAN", "starting_structure": "a guess, made by putting other elements into another crystal's structure, and relaxing or resizing it with learned potentials"}, "values": {"net_doping_per_cm3": [1e+18, 1e+19, 1e+20, 1e+21], "seebeck_coefficient_microvolt_per_K": {"300 K": [596, 399, 212, 73], "600 K": [694, 496, 300, 118], "900 K": [662, 540, 343, 151]}, "seebeck_coefficient_with_scattering_by_density_of_states_microvolt_per_K": {"300 K": [526, 328, 138, 6], "600 K": [622, 425, 229, 62], "900 K": [-418, 445, 287, 106]}, "seebeck_coefficient_by_axis_microvolt_per_K": {"best conducting": {"300 K": [583, 386, 198, 80], "600 K": [675, 477, 282, 126], "900 K": [681, 546, 349, 154]}, "second": {"300 K": [617, 420, 233, 58], "600 K": [708, 510, 313, 96], "900 K": [643, 520, 322, 127]}, "third": {"300 K": [593, 395, 207, 84], "600 K": [705, 507, 313, 142], "900 K": [659, 563, 367, 181]}}, "conductivity_over_relaxation_time_1e18_per_ohm_m_s": {"300 K": [0.021, 0.21, 2.0, 13], "600 K": [0.013, 0.13, 1.3, 9.6], "900 K": [0.01, 0.095, 0.92, 7.6]}, "conductivity_over_relaxation_time_by_axis_1e18_per_ohm_m_s": {"best conducting": {"300 K": [0.03, 0.29, 2.7, 16], "600 K": [0.016, 0.16, 1.6, 12], "900 K": [0.012, 0.11, 1.1, 9.3]}, "second": {"300 K": [0.02, 0.2, 2.0, 15], "600 K": [0.015, 0.15, 1.5, 10], "900 K": [0.011, 0.11, 1.0, 7.7]}, "third": {"300 K": [0.013, 0.13, 1.3, 7.6], "600 K": [0.0086, 0.086, 0.83, 6.5], "900 K": [0.0071, 0.067, 0.65, 5.7]}}, "undoped_seebeck_coefficient_microvolt_per_K": {"600 K": -782, "900 K": -548}, "undoped_seebeck_coefficient_with_scattering_by_density_of_states_microvolt_per_K": {"600 K": -922, "900 K": -597}, "undoped_seebeck_coefficient_by_axis_microvolt_per_K": {"best conducting": {"600 K": -768, "900 K": -555}, "second": {"600 K": -743, "900 K": -516}, "third": {"600 K": -840, "900 K": -573}}, "undoped_conductivity_over_relaxation_time_1e18_per_ohm_m_s": {"600 K": 0.00011, "900 K": 0.0083}, "undoped_conductivity_over_relaxation_time_by_axis_1e18_per_ohm_m_s": {"best conducting": {"600 K": 0.00013, "900 K": 0.0094}, "second": {"600 K": 0.00011, "900 K": 0.0078}, "third": {"600 K": 0.00011, "900 K": 0.0076}}, "undoped_carriers_of_each_sign_per_cm3": {"600 K": 750000000000000.0, "900 K": 6.1e+16}, "fermi_level_below_the_valence_band_top_eV": {"300 K": [-0.11, -0.05, 0.01, 0.11], "600 K": [-0.3, -0.18, -0.06, 0.09], "900 K": [-0.51, -0.33, -0.15, 0.05]}, "conductivity_mass_in_electron_masses": {"300 K": [1.3, 1.3, 1.4, 2.2], "600 K": [2.1, 2.1, 2.2, 2.9], "900 K": [3.0, 3.0, 3.0, 3.7]}, "seebeck_mass_in_electron_masses": {"300 K": [2.2, 2.2, 2.3, 2.5], "600 K": [2.4, 2.4, 2.4, 2.2], "900 K": [2.2, 2.2, 2.2, 2.1]}, "highest_power_factor_over_relaxation_time_1e10_W_per_m_K2_s": {"300 K": 10, "600 K": 16, "900 K": 18}, "doping_at_that_power_factor_per_cm3": {"300 K": 3e+20, "600 K": 4e+20, "900 K": 6e+20}, "seebeck_coefficient_at_that_power_factor_microvolt_per_K": {"300 K": 143, "600 K": 180, "900 K": 189}, "gap_of_these_bands_eV": 1.13}, "ground_state": {"method": "r²SCAN", "program": "dft", "energy_above_hull_meV_per_atom": 18, "magnetic_order": "none"}, "notes_on_the_results": {"notes": ["The undoped crystal's own electrons and holes change the coefficient by 10 μV/K or more up to 10¹⁸ per cm³ at 900 K, and the second set's often at heavier doping and lower temperature too. Those values hang on the gap, and on giving electrons and holes the same relaxation time. r²SCAN usually makes a gap too narrow. HSE06 gives these bands a gap of 1.68 eV.", "The bands have a gap of 1.13 eV, against a gap of 1.14 eV without spin–orbit coupling.", "The sums count the calculated bands' states within 1.2 eV of the band edges, with BoltzTraP2's limit on the Fermi function's argument (fd._FD_XMAX) set to 60. For the second set, our script finds the mean squared velocity at each energy in bins of 0.005 meV, on up to eight randomly shifted k-meshes.", "BoltzTraP2 interpolated the bands from 832 k-points that symmetry leaves distinct, and misses further points near the edges by about 2 meV. The crystal's lattice planes lie up to 12.2 Å apart, so each k-point near a band edge was put on a line of 16 across the zone, at right angles to those planes. As a check, the sums were repeated with lines of half as many, and with a Fourier series that is smoother from one line to the next, each time with other random shifts. That changes the given tables of Seebeck coefficients and conductivities by 2% or less, with a coefficient's size taken as at least 86 μV/K and at most 500.", "The undoped values hang on the gap, and the coefficient above all on the assumption that electrons and holes have the same relaxation time. At 600 and 900 K they hold only for a perfect crystal, since a real one's defects can outnumber so few carriers. At 300 K so few carriers cross the gap that they aren't given.", "The remaining notes are on the crystal's structure and ground state.", "An estimate puts this formula's other structure higher. It rests on a stored DFT result in the DFT code's r²SCAN+rVV10, shifted by a fit to the scale of the DFT code's r²SCAN. Only the shift depends on a structure that a learned potential relaxed."]}, "run_times": {"this_property": ["r²SCAN+SOC single point with band energies, 4 runs (24 atoms, 18 k-points): from 56 s (bands at 5 k-points) to 2.6 min (bands at 103 k-points) on 16 vCPUs (Intel Xeon), summing to 7.4 min.", "r²SCAN+SOC single point with band energies, 6 runs (24 atoms, 18 k-points): from 3.1 min to 15 min (both of those: bands at 114 k-points) on 16 vCPUs (Intel Xeon), summing to 45 min.", "BoltzTraP2, band interpolation and Boltzmann transport, 3 runs (24 atoms, 13 bands): from 13 s to 21 s (both of those: 832 irreducible k-points) on 4 vCPUs (Intel Xeon), summing to 50 s.", "Together these used 14 vCPU-hours."]}}